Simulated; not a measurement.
{"formula": "GeO2", "space_group": "P4_2/mnm", "property": "a dopant's or impurity's charge states, levels and formation energy", "of": {"defect": "Sn on Ge's site"}, "series": ["Guests on Ge's site in GeO2 (P4_2/mnm)", "Sn on Ge's site in different crystals"], "results": {"r²SCAN": {"method": {"name": "r²SCAN supercell at one k-point, searched from several starting structures in PBEsol, corrected for its size, and set against HSE06's band edges, with the energies of the states that are stable or nearly so from a larger supercell of 234 atoms", "program": "VASP 6.6.1 for the supercells and the alignment of the band edges, and our DFT code for the host's permittivities, gap in HSE06 and competing phases, with our own scripts for the search, the relaxations and the size correction", "known_error": "As it's run here, against 16 measured levels of s and p elements on a site (12 in Si or Ge), this method was 0.09 eV off on average, or 7% of the gap (34% at worst), where guessing mid-gap is 31% off. That passed our mark. It gave no value for 2 more. The tests of the method as it's run here weren't blind: the calculation, and our rules for which values count, were refined after results on those cases had been seen, though nothing was fitted to them. Formation energies were checked only for 8 interstitial 3d metals in Si, and were 0.43 eV (16%) from measured ones on average, and mostly too low.", "formation_energies": "They are VASP's, all lowered by 0.18 eV, which is our DFT code's difference from it on single points at a charge of 0, each with its own elements. That is because VASP's PAW files here are lighter."}, "values": {"host_band_gap_in_HSE06_eV": 3.76, "stable_charges": [0], "transition_levels": [], "formation_energy_with_fermi_level_at_valence_band_top_eV": {"0": 0.65}, "formation_energy_with_fermi_level_in_mid_gap_eV": 0.65, "growth_for_these_energies": {"favours_the_defect": "most", "chemical_potentials_from_elements_at_0_K_eV": {"Sn": -0.16, "Ge": 0.0}, "in_equilibrium_with": ["solid SnO₂ from the Materials Project"]}}, "bader_charges": {"method": "Bader's partition of r²SCAN's density in our DFT code, on VASP's structures and spins, in units of e. They are usually much smaller than formal charges.", "by_the_cell's_charge": {"0": {"guest": 2.69, "atom_that_it_replaces": 2.61, "nearest_neighbours": [{"element": "O", "count": 6, "mean_charge": -1.32, "in_the_perfect_crystal": -1.3}]}}}, "second_code": {"method": "Our DFT code repeated the stable states in r²SCAN as single points on VASP's structures and spins, with its own PAW files and its own energies of the elements. It then searched each for a lower electronic state, with the spin free and the atoms held. The structures, the band edges, any change in a larger supercell and any hydrogen-like estimate are taken from the first calculation, so those aren't checked.", "formation_energy_from_the_elements_in_mid_gap": {"dft_eV": 0.49, "difference_as_percent": -27.2}, "search_by_charge": {"0": "It found no state more than 0.05 eV lower."}}}, "HSE06": {"method": {"name": "HSE06 supercell at one k-point, with the atoms relaxed from where r²SCAN left them after a search in PBEsol, and corrected for its size, with r²SCAN's changes of energy in a larger supercell of 234 atoms", "program": "Our DFT code, after the semilocal runs in VASP 6.6.1, with our own scripts for the search, the relaxations and the size correction", "known_error": "As it's run here, against 18 measured levels of s and p elements on a site (13 in Si or Ge), this method was 0.08 eV off on average, or 9% of the gap (36% at worst), and mostly too high, where guessing mid-gap is 32% off. That passed our mark. The tests of the method as it's run here weren't blind: the calculation, and our rules for which values count, were refined after results on those cases had been seen, though nothing was fitted to them."}, "values": {"host_band_gap_eV": 3.78, "stable_charges": [0], "transition_levels": []}}, "DD-RSH-CAM": {"method": {"name": "DD-RSH-CAM supercell at one k-point, with the atoms relaxed from where r²SCAN left them after a search in PBEsol, and corrected for its size, with r²SCAN's changes of energy in a larger supercell of 234 atoms", "program": "Our DFT code, after the semilocal runs in VASP 6.6.1, with our own scripts for the search, the relaxations and the size correction", "known_error": "As it's run here, against 16 measured levels of s and p elements on a site (13 in Si or Ge), this method was 0.10 eV off on average, or 10% of the gap (42% at worst), and mostly too high, where guessing mid-gap is 31% off. That passed our mark. It gave no value for 2 more. The tests of the method as it's run here weren't blind: the calculation, and our rules for which values count, were refined after results on those cases had been seen, though nothing was fitted to them."}, "values": {"host_band_gap_eV": 5.19, "stable_charges": [0], "further_charges_may_be_stable": true, "transition_levels": []}}}, "formation_energy_from_the_elements_in_mid_gap": {"about": "The guest comes from its element at 0 K, and any atom that it replaces returns to its own, so no compound limits their chemical potentials. The Fermi level is in the middle of HSE06's gap, and each method has its own lowest charge there. The elements have r²SCAN's structures and magnetic orders in each method, but for weak moments and moves worth under 0.05 eV, and any change that r²SCAN found in a larger supercell is added in each. Unless it's noted otherwise, the r²SCAN and rev-vdW-DF2 values are VASP's, shifted by our DFT code's difference from it on single points in r²SCAN. The HSE06 value comes from the same code and supercells as its levels, with no dispersion forces. The rev-vdW-DF2 value comes from single points in VASP on r²SCAN's structures and spins, at each charge within 0.5 eV of the lowest in r²SCAN. HSE06's and rev-vdW-DF2's formation energies haven't been checked against measurements.", "r²SCAN": {"program": "VASP, shifted towards our DFT code", "charge": 0, "energy_eV": 0.49}, "HSE06": {"program": "our DFT code", "charge": 0, "energy_eV": 0.6, "by_charge_with_fermi_level_at_valence_band_top_eV": {"0": 0.6}}, "rev-vdW-DF2": {"program": "VASP, shifted towards our DFT code", "charge": 0, "energy_eV": 0.82}, "agreement": {"on_the_sign": "they agree", "spread_eV": 0.33, "spread_as_percent_of_the_mean_size": 52}}, "explaining_quantities": {"about": "These are for the first supercell, and the charges that came out stable, except those whose energy is only an estimate. Each functional relaxes from the last one's structure, and stops once it's predicted to gain under 8 meV more (16 in r²SCAN, after its first step), so distances may be a few hundredths of an Å off its own minimum, or still the last one's. One k-point can split bonds that should be equal, by as much as 6% for a soft centre in a narrow gap, and so a splitting of that size doesn't show a real distortion. A guest's move off its site may be false too. Orbitals are Kohn–Sham ones at the supercell's one k-point, which misses the band edges, and count from that functional's own valence-band top with no correction for the cell's charge, so they aren't transition levels. The nearest atoms needn't all be bonded.", "host_band_edges_on_r²SCAN's_structure_with_the_mean_potentials_aligned": {"r²SCAN": {"valence_band_top_eV": 0.0, "conduction_band_bottom_eV": 2.48}, "HSE06": {"valence_band_top_eV": -0.94, "conduction_band_bottom_eV": 2.82}}, "host_static_permittivity_in_r²SCAN_principal_values": [10.5, 14.3, 14.3], "r²SCAN": {"moments_and_shares": "within VASP's atomic spheres", "nearest_atoms_of_the_replaced_atom_Å": {"O": [1.88, 1.88, 1.88, 1.88, 1.9, 1.9]}, "by_charge": {"0": {"no_atom_moved_in_this_functional": true, "nearest_atoms_Å": {"O": [1.99, 2.0, 1.99, 1.99, 1.99, 2.0]}, "guest_off_its_site_Å": 0.0, "largest_move_of_a_host_atom_Å": 0.12, "the_cell's_moment_μB": 0, "highest_filled_orbital": {"eV": -0.2, "percent_on_the_guest": 0}, "lowest_empty_orbital": {"eV": 3.54, "percent_on_the_guest": 1}}}}, "HSE06": {"moments_and_shares": "Hirshfeld's and Voronoi's, in our DFT code", "nearest_atoms_of_the_replaced_atom_Å": {"O": [1.88, 1.88, 1.88, 1.88, 1.91, 1.91]}, "by_charge": {"0": {"nearest_atoms_Å": {"O": [2.01, 2.01, 2.01, 2.01, 2.01, 2.01]}, "guest_off_its_site_Å": 0.0, "largest_move_of_a_host_atom_Å": 0.14, "the_cell's_moment_μB": 0, "highest_filled_orbital": {"eV": -0.21, "percent_on_the_guest": 0}, "lowest_empty_orbital": {"eV": 4.88, "percent_on_the_guest": 1}}}}, "DD-RSH-CAM": {"moments_and_shares": "Hirshfeld's and Voronoi's, in our DFT code", "nearest_atoms_of_the_replaced_atom_Å": {"O": [1.87, 1.87, 1.87, 1.87, 1.92, 1.92]}, "by_charge": {"+2": {"is_settled": false, "nearest_atoms_Å": {"O": [1.9, 1.92, 1.98, 2.01, 2.03, 2.13]}, "guest_off_its_site_Å": 0.33, "largest_move_of_a_host_atom_Å": 0.92, "the_cell's_moment_μB": 0, "highest_filled_orbital": {"eV": -0.23, "percent_on_the_guest": 0}, "lowest_empty_orbital": {"eV": 5.93, "percent_on_the_guest": 1}}, "0": {"nearest_atoms_Å": {"O": [2.01, 2.01, 2.01, 2.01, 2.01, 2.01]}, "guest_off_its_site_Å": 0.0, "largest_move_of_a_host_atom_Å": 0.14, "the_cell's_moment_μB": 0, "highest_filled_orbital": {"eV": -0.22, "percent_on_the_guest": 0}, "lowest_empty_orbital": {"eV": 6.4, "percent_on_the_guest": 1}}}}}, "structure": {"host": {"relaxed_in": "r²SCAN", "relaxed_by": "our DFT code", "cell": {"a": 4.412, "c": 2.87}, "sites": [["Ge", "2a", 0, 0, 0], ["O", "4f", 0.3061, 0.3061, 0]], "starting_structure": "a measured one from the Crystallography Open Database"}, "defect_in_r²SCAN": {"supercell_vectors_Å": [[0.0, 8.823, -5.74], [8.823, 0.0, -5.74], [-8.823, 0.0, -5.74]], "the_16_nearest_atoms_from_the_guest_by_charge_Å": {"0": [["O", 1.41, 1.41, 0.0], ["O", -1.41, -1.41, 0.0], ["O", 0.89, -0.89, 1.55], ["O", 0.89, -0.89, -1.55], ["O", -0.89, 0.89, -1.55], ["O", -0.89, 0.89, 1.55], ["Ge", 0.0, 0.0, -2.92], ["Ge", 0.0, 0.0, 2.92], ["O", 3.04, -1.33, 0.0], ["O", -1.33, 3.04, 0.0], ["O", 1.33, -3.04, 0.0], ["O", -3.04, 1.33, 0.0], ["O", 1.35, 1.35, -2.87], ["O", 1.35, 1.35, 2.88], ["O", -1.36, -1.35, 2.88], ["Ge", 2.22, -2.22, 1.45]]}}}, "notes": {"on all the methods": ["Charges from +2 to −2 were calculated, in a supercell of 96 atoms whose images lie 10.5 Å apart. There, at one mean-value k-point, away from Γ, VASP relaxed 25 defect structures with PBEsol, and then, with r²SCAN, the best at each charge that the defect held. A relaxation stops, often at its first step in the second functional, once it is predicted to gain under 4 meV more in the first or 8 meV in the second (16 after its first step), and that gain is counted. One that runs out of steps may have up to 50 meV left. The size correction (after Kumagai and Oba) uses a static permittivity of 10.5 to 14.3 by axis. Of the structures in PBEsol, 4 began from random distortions, at a charge of 0. Where PBEsol left other forms near the best there, the lowest few were relaxed in r²SCAN too. Last, one in PBEsol began from the best structure of a nearby charge. That stage found no clearly lower state that is counted.", "An electron that might trap itself beside it wasn't sought.", "Only the nearest neighbours are listed, so longer bonds may be left out.", "Every value leaves out spin–orbit coupling, which in r²SCAN hardly changes the host's gap.", "The host was relaxed with its symmetry kept. On a coarser k-mesh that both codes took, VASP's gap with the supercell's PAW files differs from our DFT code's in HSE06 by −0.042 eV (−1.1%), and in DD-RSH-CAM by −0.134 eV (−2.6%). The conduction-band bottom is set by our DFT code's gap, so depths below it from VASP's cells would change by as much against VASP's own.", "DD-RSH-CAM's share of exact exchange comes from the electronic permittivity in r²SCAN, and wasn't made self-consistent. Fitted to the screening in the random-phase approximation on r²SCAN's bands, its inverse range is 1.53 Å⁻¹.", "The search can still miss a lower structure. In 91 settled defects of a random sample, twelve further random starting structures at each charge that they held lowered the least energy at some Fermi level by over 0.1 eV in 11, in r²SCAN's first supercell. The median of those falls was 0.4 eV (17% of the gap), and the largest 1.9 eV. Counting unstable charges too, 27 of 424 states fell by over 0.1 eV. This record's values include no such further random structures.", "To scale any error here, 0.1 eV is 2.7% of this crystal's gap in HSE06. The tests and other runs of ours that the methods' notes cite mostly used earlier builds of the programs."], "on r²SCAN": ["Aligned by the mean electrostatic potential, HSE06's valence-band top lies 0.94 eV below r²SCAN's, and its conduction-band bottom 0.34 eV above r²SCAN's, whose gap is 2.48 eV with the supercell's settings. Unless it is said below, a deep level stays put while those edges move, so its depth changes by that edge's shift.", "With r²SCAN, VASP also relaxed the states that are stable or nearly so in a larger supercell, of 234 atoms whose images lie 13.5 Å apart, and corrected them likewise. That changed their energies by −0.04 eV at 0. The results include those changes, while the structures are the first cell's. Any other charge takes the change of the nearest one that was repeated. Counting from the valence-band top, the first cell alone gave no level in the gap.", "The defect is neutral at every Fermi level, with no level in the gap.", "At a charge of 0, it has 6 O at 1.99 Å, where Ge had 6 O at 1.88 to 1.91 Å.", "With the Fermi level at the valence-band top, the formation energy is 2.78 eV at a charge of +2. By these runs that charge is never stable, and in a larger cell the defect may not keep it.", "O₂ is taken as no richer than at 1000 K and 1 bar, and all else is at 0 K.", "HSE06 often makes so wide a gap too narrow, by a few tenths of an eV or, in the widest, by over 2 eV, so levels may lie further from one edge or both than is given, and one just inside the true gap may be missed. The edges' error also passes into the formation energies of charged states, and of those with a shallow or localised carrier.", "The chemical potentials rest on energies at 0 K in r²SCAN, by our DFT code, of the elements, the host and any competing phases, each relaxed within its symmetry and searched for lower magnetic states in small cells. Those phases were picked from lists of known and predicted crystals by earlier calculations and learned potentials' estimates, so one may have been missed. Unmeasured cells that seem to be only the host with a little of the guest weren't counted.", "The formation energy depends only on the difference between the two chemical potentials, and other pairs may give the same."], "on HSE06": ["Our DFT code then relaxed the perfect cell and two of the defect's structures in HSE06, on the same lattice. The perfect cell's atoms moved by up to 0.01 Å, which gained 0.04 eV, and the defect's structures were given the same moves beforehand. The valence-band top and the gap of 3.78 eV are HSE06's by our DFT code for the crystal's own cell, whose atoms were relaxed likewise, but on a k-mesh and with its symmetry kept. That widened the gap by 0.02 eV.", "At each structure's end our DFT code searched for a lower electronic state, with the net spin free. The atoms were held in that search, so it can miss a state that is lower only once they have moved. For the states that count it found none more than 0.03 eV lower.", "With r²SCAN, VASP also relaxed the states that are stable or nearly so in a larger supercell, of 234 atoms whose images lie 13.5 Å apart, and corrected them likewise. That changed their energies by −0.04 eV at 0. HSE06 wasn't run in that cell, and its energies at those charges are given the same changes. Any other charge takes the change of the nearest one that was repeated.", "The defect is neutral at every Fermi level, with no level found in the gap. No positive state was found to be stable in the gap. No negative state was found to be stable in the gap.", "Counting from the valence-band top, the study from r²SCAN's energies, in HSE06's gap of 3.76 eV on r²SCAN's structure, has no level in the gap.", "At a charge of 0, it has 6 O at 2.01 Å, where Ge had 6 O at 1.87 to 1.92 Å.", "The defect's own relaxation in HSE06 gained 0.11 eV at +2 and 0.01 eV at 0.", "HSE06 often makes so wide a gap too narrow, by a few tenths of an eV or, in the widest, by over 2 eV, so levels may lie further from one edge or both than is given, and one just inside the true gap may be missed."], "on DD-RSH-CAM": ["Our DFT code then relaxed the perfect cell and two of the defect's structures in DD-RSH-CAM, on the same lattice. The perfect cell's atoms moved by up to 0.01 Å, which gained 0.12 eV, and the defect's structures were given the same moves beforehand. The valence-band top and the gap of 5.19 eV are DD-RSH-CAM's by our DFT code for the crystal's own cell, whose atoms were relaxed likewise, but on a k-mesh and with its symmetry kept. That widened the gap by 0.04 eV. DD-RSH-CAM's share of exact exchange falls from 100% at short range to 25% at long range, which is the inverse of the crystal's electronic permittivity, and is half way between at 0.3 Å.", "At a charge of +2, some of the holes are in a bond between the host's own O atoms. In DD-RSH-CAM the lowest such bond that we found in the perfect crystal, calculated likewise, has its own level (+2/0) 0.50 eV above the valence-band top. The defect's state in DD-RSH-CAM lies 0.83 eV higher than it would with such holes in such bonds far away (by that bond's energy in the first supercell), so they are taken as the host's, and that method counts no charge from +2 up. Whether a charge more positive than 0 is stable isn't known.", "At each structure's end our DFT code searched for a lower electronic state, with the net spin free. The atoms were held in that search, so it can miss a state that is lower only once they have moved. For the states that count it found none more than 0.03 eV lower.", "With r²SCAN, VASP also relaxed the states that are stable or nearly so in a larger supercell, of 234 atoms whose images lie 13.5 Å apart, and corrected them likewise. That changed their energies by −0.04 eV at 0. DD-RSH-CAM wasn't run in that cell, and its energies at those charges are given the same changes. Any other charge takes the change of the nearest one that was repeated.", "As the Fermi level rises through the gap, the defect's charge seems to go from +2 to 0. (+2/0) isn't settled, and came out 0.08 eV above the valence-band top and 5.12 eV below the conduction-band bottom. It takes more than one electron at once, and there the charge +1 lies at most 0.08 eV higher (which is what a free hole adds to the charge of 0), so the size of any negative U isn't known. No negative state was found to be stable in the gap.", "Counting from the valence-band top, the study from r²SCAN's energies, in HSE06's gap of 3.8 eV, has no level in the gap.", "At a charge of 0, it has 6 O at 2.01 Å, where Ge had 6 O at 1.87 to 1.92 Å. At a charge of +2, it has 6 O at 1.90 to 2.13 Å, where Ge had 6 O at 1.87 to 1.92 Å, and lies 0.3 Å off the site, and one O atom has moved 0.9 Å off its site, and two O have formed a bond of 1.47 Å.", "The defect's own relaxation in DD-RSH-CAM gained 0.22 eV at +2 and 0.02 eV at 0.", "That near the valence-band top, and at so high a charge, (+2/0) may not lie in the gap at all, given the error of the correction for the cell's size.", "In our tests on oxides of Zn, Cd or main-group metals, DD-RSH-CAM's gap was usually wider than the measured one, in nine of them by 0.7 eV on average. So this gap may be too wide, and levels may lie nearer one edge or both than is given.", "This Sn has no valence electron left to give once the defect's charge is 0, so at +2 the further holes are on the host's atoms."]}, "run_times": ["HSE06 single point, with a search for lower states, in our DFT code (96 atoms): 311 s on 8 vCPUs (AMD EPYC).", "HSE06 relaxation, with a search for lower states, in our DFT code, 3 runs (96 atoms): 208 to 838 s each on 8 vCPUs (AMD EPYC, Intel Xeon).", "HSE06 band edges of the host in our DFT code (6 atoms): 5 s on 16 vCPUs (AMD EPYC).", "HSE06 relaxation of the host's own cell in our DFT code (6 atoms): 18 s on 8 vCPUs (AMD EPYC).", "HSE06 band edges of the host in our DFT code (6 atoms): 11 s on 8 vCPUs (AMD EPYC).", "DD-RSH-CAM single point, with a search for lower states, in our DFT code (96 atoms): 430 s on 8 vCPUs (AMD EPYC).", "DD-RSH-CAM relaxation, with a search for lower states, in our DFT code, 3 runs (96 atoms): 293 to 1,025 s each on 8 vCPUs (AMD EPYC, Intel Xeon).", "DD-RSH-CAM band edges of the host in our DFT code (6 atoms): 8 s on 16 vCPUs (AMD EPYC).", "DD-RSH-CAM relaxation of the host's own cell in our DFT code (6 atoms): 23 s on 8 vCPUs (AMD EPYC).", "DD-RSH-CAM band edges of the host in our DFT code (6 atoms): 26 s on 8 vCPUs (AMD EPYC).", "HSE06 single point of a reference in our DFT code, 2 runs (2 atoms): 20 to 22 s each on 8 vCPUs (AMD EPYC).", "r²SCAN single point, with a search for lower states, in our DFT code, 2 runs (96 atoms): 49 to 53 s each on 8 vCPUs (AMD EPYC).", "r²SCAN single point of a reference in our DFT code, 2 runs (2 atoms): 3 to 4 s each on 8 vCPUs (AMD EPYC)."]}